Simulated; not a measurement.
{"formula": "Ac2Fe2Ge2N", "space_group": "C2/m", "property": "magnetic ground state among collinear orders", "method": {"name": "r²SCAN", "program": "dft", "known_error": "On metals of V to Ni other than oxides and halides in our tests, it told rightly whether a magnet has a net moment or is an antiferromagnet in 82 of 96, made strong magnets' net moments 14% too large on average, and gave moments to 13 of 22 that have no magnetic order."}, "notes": ["The moments are spins alone, and a site's is that within a sphere whose radius is about 0.4 of its atom's shortest bond.", "The values with spin–orbit coupling rest on a further run, with no atom moved and the spins started along c. All the others leave it out.", "Plain r²SCAN's moments in the antiferromagnetic metals that we tested were about right where the measured ones are large, but 1 to 2 μB too high where those are about 2 μB or less. Plain r²SCAN also gives moments, small or large, to many metals that have no magnetic order."], "caution": "Some of these results are doubtful; see the notes after them.", "structure": {"cell": {"a": 11.602, "b": 4.122, "c": 7.397, "beta": 125.04}, "sites": [["Ac", "4i", 0.4487, 0, 0.7057], ["Fe", "4i", 0.1828, 0, 0.0723], ["Ge", "4i", 0.1866, 0, 0.7381], ["N", "2a", 0, 0, 0]], "relaxed_in": "r²SCAN", "starting_structure": "a calculated one from the Alexandria database"}, "values": {"magnetic_order": "antiferromagnetic", "kind_of_order_is_decided_in_this_method": true, "net_moment_μB_per_formula_unit": 0.0, "site_moments_μB": {"Fe": [2.53, -2.53]}, "with_spin_orbit": {"sizes_of_spin_moments_μB": {"Fe": 2.52}}, "without_it_on_the_same_k_points": {"sizes_of_spin_moments_μB": {"Fe": 2.53}}, "list_of_orders": [{"order": "the ground state's order (spins opposed in half of the Fe–Fe pairs at 3.12 Å, all at 3.73 Å and all at 6.38 Å)", "energy_meV_per_magnetic_atom": -324}, {"order": "spins opposed in half of the Fe–Fe pairs at 3.12 Å, all at 3.73 Å and none at 6.38 Å", "energy_meV_per_magnetic_atom": -322}, {"order": "spins opposed in all of the Fe–Fe pairs at 3.12 Å, all at 3.73 Å and all at 6.38 Å", "energy_meV_per_magnetic_atom": -248}, {"order": "spins opposed in all of the Fe–Fe pairs at 3.12 Å, all at 3.73 Å and none at 6.38 Å", "energy_meV_per_magnetic_atom": -240}, {"order": "parallel spins", "energy_meV_per_magnetic_atom": 0}]}, "ground_state": {"method": "r²SCAN", "program": "dft", "energy_above_hull_meV_per_atom": 0}, "notes_on_the_results": {"notes": ["By their coarse meshes of k-points, the list's energies can be several meV off.", "Spins are opposed in half of the Fe–Fe pairs at 3.12 Å and in all at 3.73 Å. The spins form (111) layers 1.5 Å apart, two up and two down. The pairs that N bridges at over 140° are Fe–N–Fe at 3.73 Å (180°), all opposed.", "This is the lowest state found from 23 collinear starts. The list's distances and energies, per Fe, are from rougher runs with fewer k-points, on one structure close to the final one. With the two compared states relaxed and with the full k-points, this state lies 271 meV per Fe below parallel spins. The list leaves out further states, from −179 up.", "In its magnetic order, a distortion strains the crystal by up to 0.5% and shifts atoms by up to 0.02 Å, which is averaged out in the structure that is given."]}}